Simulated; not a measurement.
{"material": "amorphous SiO₂/largely crystalline HfO₂ with an oxide layer of 50% Nb and 50% Ti", "family": "dipole layers between amorphous silica and largely crystalline hafnia", "design": {"dopant": "Nb", "codopant": "Ti", "share": 50}, "added_cations_1e14_per_cm2": {"Nb": 3.63, "Ti": 3.63}, "method": "Learned potentials made this structure. NEP89 quenched the two films, and PET-MAD relaxed them, and then, with every mass set to 25 u, melted the middle of the stack at 5000 K, held it at 3200 K for 4.5 ps, cooled it to 1400 K in 9 ps and then to 100 K, and relaxed it. r²SCAN at 500 eV (PAW, Γ point, dipole correction) then relaxed it for up to 12 steps, towards 0.12 eV/Å. Atoms tagged 0 stayed where the potentials put them, and those tagged 2 moved as one body. The undoped stacks' and crystalline oxides' values were calculated beforehand in the DFT code, with the same PAW files. A threshold shift is the vacuum step of a blank, which is the same stack with a layer of HfO₂, less this stack's.", "check_against_measurements": "This method missed its check: for six elements, differences between mean shifts were 0.32 V off, where 0.25 was allowed and predicting no change gives 0.44. That supports a large change's direction, and not its size. The other quantities are unchecked. No measured shift was compared for Nb. Measured with Ti alone, in other stacks: about +0.25 V for 1 nm of its oxide (Maeng et al., Applied Physics Letters 96, 082905, 2010).", "limits": "There is no silicon channel, gate metal or fixed charge, and the layer was put at the interface by hand. The potentials have no explicit long-range electrostatics. PET-MAD's energies favour large dipoles more than r²SCAN's do, so it probably exaggerates differences between layers. The slab's free faces can set its gap. The melt's height is fixed by an assumed volume for each oxide, which the added thickness mostly repeats.", "note": "This is one small glass. Its step scatters from glass to glass by 0.6 to 1.2 V, depending on the layer, so only the mean of many is a prediction. A state's shares are as the DFT code divides it among the atoms, and another division would give other shares.", "zero_of_the_shifts": "The blank only adds HfO₂ to HfO₂, which should shift nothing, yet its vacuum step lies 0.26 ± 0.05 V from that of the stack with no layer, for an unknown cause. So the zero of these shifts is unsure by about that much, and those from the blank were mostly more negative than the measured ones. This layer's mean shift is negative from the blank and positive from the stack with no layer, so the calculation doesn't show which way it moves a threshold.", "threshold_shift_of_all_cells_V": {"mean": -0.101, "standard_error": 0.06, "cells": 127, "mean_from_the_stack_with_no_layer": 0.162}, "r2SCAN": {"vacuum_step_hafnia_less_silica_eV": -1.991, "slab_gap_eV": 3.475, "highest_filled_state_shares": {"O": 0.96, "Si": 0.03, "Hf": 0.0, "Ti": 0.0, "Nb": 0.01}, "lowest_empty_state_shares": {"O": 0.2, "Si": 0.01, "Hf": 0.03, "Ti": 0.76, "Nb": 0.01}, "threshold_shift_V": 1.025, "largest_force_left_eV_per_angstrom": 0.108, "dopants": {"Nb": {"effective_coordination_number": 4.57, "oxygen_bond_angstrom": 1.896, "share_of_its_oxygens_on_Si": 0.33, "share_of_its_oxygens_on_Hf": 0.4}, "Ti": {"effective_coordination_number": 4.0, "oxygen_bond_angstrom": 1.84, "share_of_its_oxygens_on_Si": 0.57, "share_of_its_oxygens_on_Hf": 0.21}}, "Si_O_Si_bridges": 41, "oxygens_on_one_Si": 14, "O_O_bonds": 0}, "HSE06_on_that_structure": {"vacuum_step_hafnia_less_silica_eV": -2.136, "slab_gap_eV": 4.736}, "structure_from_the_learned_potentials": {"cell_angstrom": [10.5, 10.5, 29.0], "elements": "O Si Si Si O O O Si O O O O O O O Si O O Si Si O O Si O O Si O O Si O Si O Si O Si O O O Si O O O O O Si Si O O O Si O O O O Si O O Si O O O O O Si O Si O Si Si Si O O O O Hf O O O Hf Hf O Hf O Hf Hf O O Hf O O O O Hf O O O O Hf Hf O O O Hf O O Hf O O O O Hf O Hf Hf O O Hf Hf Hf O O O O O O O O O Hf O O Hf Hf Hf Hf O O O O Hf O O O O O Ti O O O Nb Ti O Nb Ti Nb O Nb O O O O O O O O O O O Ti O", "tags": "00010101100101010011101101110001011110000001000010010101011110101100010112121211111222221212111212222222112122211212121121221211112122121122211111111111111111111111111111", "positions_angstrom": [[7.743, 0.365, 5.39], [9.655, 6.299, 8.008], [7.18, 1.645, 6.265], [8.626, 7.896, 13.077], [1.966, 5.513, 5.592], [2.56, 3.794, 9.508], [10.245, 7.582, 7.224], [2.001, 9.34, 10.109], [10.005, 0.833, 15.335], [6.762, 8.245, 5.195], [7.498, 1.3, 7.843], [0.949, 0.433, 13.241], [8.402, 5.485, 7.358], [3.348, 2.669, 12.026], [0.429, 5.288, 7.93], [0.03, 10.155, 14.32], [3.124, 0.401, 6.616], [3.268, 7.054, 7.354], [2.961, 5.88, 13.044], [3.099, 3.936, 11.021], [7.337, 5.791, 11.137], [9.973, 4.476, 5.638], [4.137, 7.505, 10.838], [5.12, 8.78, 11.001], [5.882, 6.712, 7.183], [8.95, 5.941, 10.929], [7.38, 8.48, 12.219], [7.201, 9.968, 9.936], [1.796, 0.036, 7.486], [5.55, 1.588, 6.065], [4.544, 6.226, 7.941], [2.547, 7.922, 10.646], [3.195, 3.532, 8.033], [9.29, 6.66, 9.52], [8.899, 2.894, 10.924], [9.372, 9.255, 13.609], [1.21, 1.889, 11.038], [1.057, 1.199, 8.381], [6.973, 10.341, 8.392], [4.412, 6.795, 5.056], [4.245, 4.676, 7.558], [9.366, 8.758, 5.204], [4.045, 2.17, 8.141], [4.159, 6.707, 12.266], [7.913, 9.271, 5.784], [8.308, 4.665, 5.961], [7.144, 5.593, 5.157], [2.264, 9.379, 8.532], [2.236, 5.074, 11.807], [2.872, 6.86, 5.776], [5.365, 10.351, 8.034], [4.605, 6.666, 9.513], [7.734, 9.245, 7.433], [2.973, 10.393, 10.918], [6.051, 6.814, 5.571], [3.03, 1.934, 19.003], [7.751, 3.126, 5.935], [6.507, 9.54, 11.366], [0.496, 9.978, 10.29], [0.968, 9.071, 15.061], [9.532, 4.399, 10.915], [1.903, 3.441, 7.021], [9.518, 6.959, 12.061], [0.908, 4.65, 6.498], [9.473, 1.834, 9.847], [1.359, 7.514, 15.274], [0.64, 10.018, 6.515], [0.274, 8.526, 6.024], [4.538, 0.976, 7.183], [0.426, 1.11, 9.888], [1.712, 7.989, 5.386], [6.38, 0.425, 12.227], [4.862, 6.175, 15.344], [2.151, 5.794, 22.123], [9.86, 2.27, 19.799], [10.124, 2.298, 21.916], [8.848, 6.072, 17.835], [2.152, 9.294, 22.126], [4.728, 2.481, 19.902], [4.788, 5.886, 19.846], [7.006, 7.368, 16.523], [10.049, 5.802, 19.674], [8.835, 7.479, 20.012], [3.618, 9.293, 23.523], [6.282, 0.55, 22.421], [7.397, 2.301, 22.124], [4.87, 5.799, 21.939], [6.282, 7.548, 22.422], [4.577, 2.348, 15.067], [4.913, 0.547, 23.896], [4.605, 9.03, 15.439], [7.728, 4.05, 23.94], [9.825, 9.342, 19.759], [6.014, 4.073, 20.338], [0.766, 3.97, 20.259], [7.395, 9.3, 22.126], [0.604, 2.31, 18.135], [3.618, 2.292, 23.523], [8.874, 2.298, 23.504], [10.167, 7.548, 23.871], [7.726, 0.551, 23.939], [10.123, 5.797, 21.916], [3.616, 5.793, 23.521], [4.869, 9.298, 21.94], [0.77, 7.575, 20.212], [1.763, 0.505, 18.24], [2.47, 7.542, 23.94], [8.992, 4.155, 15.759], [2.47, 4.043, 23.939], [4.913, 7.544, 23.896], [1.038, 0.543, 22.404], [7.508, 1.72, 14.723], [2.136, 7.676, 18.58], [1.038, 4.043, 22.401], [0.665, 9.251, 18.227], [2.469, 0.543, 23.944], [7.199, 3.992, 18.151], [8.874, 5.797, 23.504], [2.016, 3.83, 18.497], [3.22, 4.095, 16.875], [10.168, 4.045, 23.872], [8.239, 6.869, 14.284], [10.165, 0.548, 23.872], [4.913, 4.047, 23.897], [6.104, 7.558, 20.315], [4.87, 2.3, 21.94], [8.605, 0.713, 19.865], [5.679, 0.482, 20.127], [4.689, 9.062, 19.882], [3.437, 7.44, 20.28], [2.152, 2.292, 22.125], [7.429, 7.546, 18.558], [1.037, 7.544, 22.401], [8.873, 9.298, 23.504], [6.988, 0.426, 18.313], [7.396, 5.798, 22.124], [1.195, 5.735, 18.432], [8.816, 4.002, 19.481], [7.728, 7.548, 23.938], [6.282, 4.049, 22.422], [10.123, 9.298, 21.916], [2.722, 0.645, 16.478], [0.725, 0.546, 20.189], [0.008, 6.65, 15.646], [6.229, 4.169, 16.383], [7.151, 1.93, 12.965], [2.331, 7.516, 16.544], [7.273, 3.017, 10.655], [3.113, 9.597, 18.816], [2.506, 1.013, 12.321], [8.866, 2.247, 15.753], [3.683, 0.387, 13.674], [4.52, 4.139, 15.536], [8.849, 6.033, 15.831], [4.298, 0.479, 15.54], [5.913, 9.057, 18.271], [5.116, 7.552, 16.433], [3.555, 4.286, 19.71], [8.4, 9.358, 18.256], [6.07, 2.377, 18.481], [3.516, 4.677, 13.972], [6.277, 3.561, 13.07], [4.652, 4.382, 10.772], [4.191, 7.005, 18.078], [6.341, 5.746, 18.548], [2.019, 6.874, 13.917], [8.305, 1.99, 17.467], [5.801, 0.548, 16.662], [6.28, 4.347, 11.443], [8.878, 2.231, 12.424]]}, "structure_after_r2SCAN": {"cell_angstrom": [10.5, 10.5, 29.0], "elements": "O Si Si Si O O O Si O O O O O O O Si O O Si Si O O Si O O Si O O Si O Si O Si O Si O O O Si O O O O O Si Si O O O Si O O O O Si O O Si O O O O O Si O Si O Si Si Si O O O O Hf O O O Hf Hf O Hf O Hf Hf O O Hf O O O O Hf O O O O Hf Hf O O O Hf O O Hf O O O O Hf O Hf Hf O O Hf Hf Hf O O O O O O O O O Hf O O Hf Hf Hf Hf O O O O Hf O O O O O Ti O O O Nb Ti O Nb Ti Nb O Nb O O O O O O O O O O O Ti O", "tags": "00010101100101010011101101110001011110000001000010010101011110101100010112121211111222221212111212222222112122211212121121221211112122121122211111111111111111111111111111", "positions_angstrom": [[7.743, 0.365, 5.39], [9.655, 6.299, 8.008], [7.18, 1.645, 6.265], [8.778, 7.886, 13.044], [1.966, 5.513, 5.592], [2.579, 3.793, 9.507], [10.245, 7.582, 7.224], [2.076, 9.357, 10.112], [10.22, 0.78, 15.303], [6.762, 8.245, 5.195], [7.498, 1.3, 7.843], [1.11, 0.358, 13.175], [8.402, 5.485, 7.358], [3.466, 2.665, 11.99], [0.429, 5.288, 7.93], [0.228, 10.098, 14.29], [3.124, 0.401, 6.616], [3.268, 7.054, 7.354], [3.087, 5.845, 13.004], [3.189, 3.929, 10.987], [7.426, 5.812, 11.217], [9.973, 4.476, 5.638], [4.232, 7.524, 10.845], [5.229, 8.78, 11.056], [5.882, 6.712, 7.183], [9.026, 5.952, 10.93], [7.541, 8.519, 12.206], [7.242, 10.003, 9.937], [1.796, 0.036, 7.486], [5.55, 1.588, 6.065], [4.544, 6.226, 7.941], [2.646, 7.966, 10.693], [3.195, 3.532, 8.033], [9.283, 6.67, 9.51], [8.967, 2.92, 10.94], [9.551, 9.195, 13.63], [1.278, 1.904, 11.051], [1.057, 1.199, 8.381], [6.973, 10.341, 8.392], [4.412, 6.795, 5.056], [4.245, 4.676, 7.558], [9.366, 8.758, 5.204], [4.045, 2.17, 8.141], [4.292, 6.66, 12.233], [7.913, 9.271, 5.784], [8.308, 4.665, 5.961], [7.144, 5.593, 5.157], [2.264, 9.379, 8.532], [2.334, 5.06, 11.783], [2.872, 6.86, 5.776], [5.365, 10.351, 8.034], [4.647, 6.694, 9.503], [7.734, 9.245, 7.433], [3.094, 10.443, 10.811], [6.051, 6.814, 5.571], [3.242, 1.804, 18.926], [7.751, 3.126, 5.935], [6.615, 9.559, 11.385], [0.578, 9.994, 10.339], [1.188, 9.045, 15.044], [9.61, 4.416, 10.905], [1.903, 3.441, 7.021], [9.672, 6.972, 12.015], [0.908, 4.65, 6.498], [9.522, 1.834, 9.885], [1.536, 7.474, 15.217], [0.64, 10.018, 6.515], [0.274, 8.526, 6.024], [4.538, 0.976, 7.183], [0.48, 1.118, 9.911], [1.712, 7.989, 5.386], [6.498, 0.438, 12.264], [5.126, 6.058, 15.238], [2.367, 5.663, 22.006], [10.098, 2.157, 19.671], [10.34, 2.168, 21.8], [9.113, 6.01, 17.758], [2.368, 9.164, 22.009], [4.955, 2.351, 19.787], [5.032, 5.749, 19.721], [7.261, 7.234, 16.432], [10.281, 5.684, 19.555], [9.068, 7.373, 19.933], [3.833, 9.162, 23.406], [6.498, 0.419, 22.305], [7.613, 2.17, 22.007], [5.085, 5.668, 21.822], [6.498, 7.417, 22.305], [4.839, 2.225, 14.925], [5.128, 0.416, 23.779], [4.826, 8.908, 15.327], [7.944, 3.919, 23.823], [10.053, 9.235, 19.643], [6.237, 3.937, 20.23], [1.002, 3.835, 20.144], [7.61, 9.169, 22.01], [0.844, 2.184, 18.007], [3.833, 2.162, 23.407], [9.09, 2.167, 23.387], [10.382, 7.418, 23.754], [7.942, 0.42, 23.822], [10.339, 5.667, 21.8], [3.832, 5.662, 23.404], [5.085, 9.168, 21.823], [1.004, 7.451, 20.103], [2.001, 0.38, 18.127], [2.685, 7.412, 23.823], [9.154, 4.118, 15.727], [2.685, 3.912, 23.822], [5.129, 7.414, 23.78], [1.253, 0.413, 22.288], [7.691, 1.698, 14.705], [2.368, 7.548, 18.481], [1.253, 3.912, 22.285], [0.892, 9.128, 18.122], [2.685, 0.412, 23.828], [7.426, 3.852, 18.015], [9.09, 5.666, 23.387], [2.257, 3.701, 18.373], [3.45, 3.93, 16.744], [10.384, 3.914, 23.755], [8.383, 6.81, 14.2], [10.381, 0.417, 23.755], [5.129, 3.916, 23.781], [6.332, 7.439, 20.204], [5.086, 2.169, 21.824], [8.841, 0.602, 19.742], [5.904, 0.349, 20.006], [4.918, 8.935, 19.759], [3.673, 7.306, 20.159], [2.368, 2.161, 22.009], [7.672, 7.432, 18.481], [1.253, 7.414, 22.285], [9.089, 9.167, 23.387], [7.2, 0.302, 18.17], [7.612, 5.668, 22.008], [1.432, 5.604, 18.326], [9.054, 3.893, 19.356], [7.943, 7.417, 23.822], [6.498, 3.918, 22.306], [10.338, 9.167, 21.8], [3.008, 0.544, 16.392], [0.953, 0.426, 20.076], [0.168, 6.635, 15.563], [6.42, 4.062, 16.297], [7.242, 1.973, 12.986], [2.551, 7.406, 16.454], [7.335, 3.051, 10.704], [3.337, 9.47, 18.714], [2.636, 1.003, 12.255], [9.093, 2.211, 15.676], [3.831, 0.301, 13.567], [4.732, 4.016, 15.394], [9.006, 6.009, 15.759], [4.534, 0.354, 15.391], [6.132, 8.922, 18.139], [5.363, 7.436, 16.326], [3.804, 4.159, 19.558], [8.624, 9.24, 18.148], [6.292, 2.246, 18.364], [3.632, 4.639, 13.932], [6.351, 3.609, 13.114], [4.735, 4.371, 10.7], [4.435, 6.86, 17.96], [6.612, 5.622, 18.461], [2.152, 6.86, 13.84], [8.546, 1.921, 17.382], [6.068, 0.417, 16.512], [6.337, 4.383, 11.467], [8.97, 2.284, 12.45]]}, "run_times": ["melt and quench of 2 cells with the learned potential PET-MAD, 64 runs (170 atoms): 3,146 to 6,176 s each on 4 vCPUs (AMD EPYC, Intel Xeon).", "r²SCAN relaxation, 128 runs (170 atoms): 121 to 944 s each on 16 vCPUs (AMD EPYC, Intel Xeon).", "HSE06 single point, 4 runs (170 atoms): 525 to 1,645 s each on 16 vCPUs (AMD EPYC, Intel Xeon)."]}